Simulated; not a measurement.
{"formula": "BaCu2GeS4", "space_group": "I222", "property": "band gap under pressure", "method": {"name": "r²SCAN, from cells of slightly less and more volume with the shape and atoms relaxed, at 0 K", "program": "dft", "known_error": "In our tests of r²SCAN on nine mostly stiff crystals without moments, the gap's dE/d ln V was on average 1.0 eV from the measured one and its dE/dP 7 meV per GPa, though a soft crystal's error per GPa can be many times that."}, "notes": ["The remaining notes are on the crystal's structure and ground state.", "r²SCAN puts Cu's and Ag's filled d levels too high, so such a compound's gap is typically 0.6 to 1.1 eV too narrow, and can close."], "caution": "Some of these results are doubtful; see the notes after them.", "values": {"gap_slope_with_pressure_meV_per_GPa": -95.3, "gap_slope_with_log_volume_eV": 3.13, "least_direct_gap_slope_with_log_volume_eV": 3.13, "hydrostatic_bulk_modulus_GPa": 32.9}, "structure": {"cell": {"a": 6.201, "b": 7.338, "c": 8.093}, "sites": [["Ba", "2a", 0, 0, 0], ["Cu", "4j", 0, 0.5, 0.163], ["Ge", "2c", 0, 0, 0.5], ["S", "8k", 0.2118, 0.1702, 0.6618]], "relaxed_in": "r²SCAN", "starting_structure": "a calculated one from the Alexandria database"}, "ground_state": {"method": "r²SCAN", "program": "dft", "energy_above_hull_meV_per_atom": 38, "band_gap_eV": 0.89, "magnetic_order": "none"}, "notes_on_the_results": {"notes": ["With 2% less and more volume (steps of 0.02 in ln V), and the shape and atoms relaxed, the pressure changes by +0.69 and −0.63 GPa, which is a bulk modulus of 32.9 GPa. Each 1% of volume changes a by 0.09%, b by 0.54% and c by 0.37%.", "The r²SCAN gap changes by −64 meV when squeezed and by +61 meV when stretched, so dE/d ln V is 3.13 eV and dE/dP is −95.3 meV per GPa.", "The gap stays direct, so the least direct gap has nearly the same slope.", "A small strain leads to a lower energy, so the structure may be unstable, and these results are for it with its symmetry kept.", "The remaining notes are on the crystal's structure and ground state.", "The crystal lies 38 meV per atom above another structure of this formula, one from the Materials Project in space group P3_121."]}, "run_times": {"this_property": ["r²SCAN relaxation in a fixed cell, 6 runs (8 atoms, 6×6×6 k-mesh): from 8 s (1 step) to 23 s (4 steps) on 16 vCPUs, summing to 79 s.", "r²SCAN single point with band energies, 3 runs (8 atoms, 5×5×5 k-mesh, bands at 37 k-points): 19 to 21 s each on 4 vCPUs (Intel Xeon), summing to 59 s.", "Together these used 25 vCPU-minutes."]}}